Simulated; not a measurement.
{"formula": "C9H13NOS2", "space_group": "P2_1/m", "property": "spin–orbit splittings at the band edges", "method": {"name": "r²SCAN with spin–orbit coupling", "program": "dft", "known_error": "In our tests on 11 semiconductors with no atom heavier than tellurium, r²SCAN's split-off energies were typically 5% under the measured ones (in Carrier and Wei, arXiv:cond-mat/0403409), while its gaps are usually too narrow, and its spin splittings have had only one test against measurement (Sakano et al., arXiv:1205.3005)."}, "notes": ["The bands, and so the gap, were made self-consistent with spin–orbit coupling, with no atom moved.", "The crystal has an inversion, which with time reversal keeps every level twofold, so no band's spins are split.", "Coordinates of k are in the reciprocal axes of the conventional cell.", "The remaining notes are on the crystal's structure and ground state.", "In a crystal of molecules, the gap in r²SCAN+rVV10 was typically 35 to 45% narrower than by G₀W₀ in our tests."], "values": {"r²SCAN_gap_without_the_coupling_eV": 2.96, "r²SCAN_gap_with_the_coupling_eV": 2.96, "valence_top_at": "near k = (0.5, 0.08, −0.5)", "conduction_bottom_at": "near k = (0.5, 0.42, 0)", "valence_spin_splitting_meV": 0, "valence_spin_splitting_coefficient_α_eV_Å": 0, "conduction_spin_splitting_meV": 0, "conduction_spin_splitting_coefficient_α_eV_Å": 0}, "structure": {"cell": {"a": 7.223, "b": 6.88, "c": 10.226, "beta": 108.2}, "sites": [["C", "2e", 0.0943, 0.25, 0.1901], ["C", "2e", 0.184, 0.25, 0.0754], ["C", "2e", 0.709, 0.25, 0.5038], ["C", "2e", 0.772, 0.25, 0.2354], ["C", "2e", 0.8089, 0.25, 0.0006], ["C", "4f", 0.1945, 0.5655, 0.6773], ["C", "4f", 0.3253, 0.5674, 0.5854], ["H", "2e", 0.6141, 0.25, 0.5687], ["H", "2e", 0.6217, 0.25, 0.1668], ["H", "2e", 0.8597, 0.25, 0.5735], ["H", "4f", 0.0416, 0.5577, 0.6143], ["H", "4f", 0.2255, 0.0617, 0.745], ["H", "4f", 0.2756, 0.1213, 0.0838], ["H", "4f", 0.2988, 0.0632, 0.5215], ["H", "4f", 0.4785, 0.5628, 0.6494], ["O", "2e", 0.1881, 0.25, 0.3107], ["N", "2e", 0.8906, 0.25, 0.1406], ["S", "2e", 0.575, 0.25, 0.9117], ["S", "2e", 0.9848, 0.25, 0.9166]], "relaxed_in": "r²SCAN+rVV10", "starting_structure": "a measured one from the Crystallography Open Database"}, "ground_state": {"method": "r²SCAN+rVV10", "program": "dft", "energy_above_hull_meV_per_atom": 122, "magnetic_order": "none"}, "notes_on_the_results": {"notes": ["Without the coupling, neither edge is a threefold level that lies clear of the other bands, so no split-off energy is given.", "The remaining notes are on the crystal's structure and ground state.", "Its volume ends 7% smaller than in the measured structure from which it began. The calculation leaves out thermal and zero-point expansion."]}, "run_times": {"this_property": ["r²SCAN single point, 2 runs (52 atoms): 6 s (24 k-points) and 11 s (80 k-points) on 16 vCPUs (AMD EPYC).", "r²SCAN single point with band energies, 3 runs (52 atoms, 24 k-points): from 9 s (bands at 27 k-points) to 17 s (bands at 77 k-points) on 16 vCPUs (AMD EPYC), summing to 40 s.", "r²SCAN+SOC single point with band energies (52 atoms, 24 k-points, with a search for the band edges over many further k-points): 22 s on 16 vCPUs (AMD EPYC).", "Together these used 21 vCPU-minutes."]}}